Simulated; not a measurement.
{"formula": "Ni3Pt3Ga2", "space_group": "Pmmm", "property": "orbital make-up of the electronic states", "method": {"name": "r²SCAN, with Löwdin's projections of the states", "program": "our DFT code", "known_error": "In our tests on 61 crystals, our DFT code and VASP agreed within 0.05 eV on a centre and 1 point on a share nine times in ten, but another choice of orbitals often changes a share by 10 to 60% of itself, and typically moves a centre by 0.1 eV, or by 0.3 for an early metal's d and 0.7 for a metal's p."}, "notes": ["Our DFT code projects the states on free atoms' orbitals, made orthogonal by Löwdin's method, and our own script averages over energy, so counts and shares are approximate.", "A shell's centre is the mean energy of the middle 80% of its filled states, over all its element's atoms, and its marks are the means around their 10% and 90% points. Its count includes its share of the bonds, so a formally empty shell has one too.", "Energies are from the Fermi level, and states are counted down to −12 eV, or −17 for Ga 4s and Ga 4p. A shell may have gaps between its marks, so its centre is a mean and needn't be a level. Weight in a distant band can pull a mark far out, and the centre too.", "Densities of states are of both spins, and are converged to about 5%, except beside narrow peaks and in dips. Those at the Fermi level are averaged over about 0.1 eV, so beside a steep edge they take in its tail.", "The rest of the states lies in shells that aren't named, such as most elements' outer s, or in no orbital, as between the atoms. Most metals' empty p shells aren't projected on, so their neighbours' counts and shares take in part of that weight.", "These states are calculated without spin–orbit coupling, which would split Pt 5d.", "The remaining notes are on the crystal's structure and ground state.", "r²SCAN can give a metal moments that are too large, or that the real one lacks, and can choose the wrong order."], "caution": "The crystal's structure or ground state is in some doubt; see the notes after the results.", "structure": {"cell": {"a": 3.807, "b": 3.834, "c": 7.218}, "sites": [["Ni", "1a", 0, 0, 0], ["Ni", "2s", 0.5, 0, 0.2433], ["Pt", "1c", 0, 0, 0.5], ["Pt", "1f", 0.5, 0.5, 0], ["Pt", "1h", 0.5, 0.5, 0.5], ["Ga", "2r", 0, 0.5, 0.2438]], "relaxed_in": "r²SCAN", "starting_structure": "a calculated one from the Alexandria database"}, "values": {"filled_shells": {"Ni 3d": {"electrons_per_atom": 8.8, "centre_eV": -1.73, "lower_mark_eV": -3.9, "upper_mark_eV": -0.6}, "Pt 5d": {"electrons_per_atom": 9.0, "centre_eV": -3.76, "lower_mark_eV": -6.0, "upper_mark_eV": -1.2}, "Ga 4s": {"electrons_per_atom": 1.3, "centre_eV": -7.26, "lower_mark_eV": -9.9, "upper_mark_eV": -0.9}, "Ga 4p": {"electrons_per_atom": 2.3, "centre_eV": -4.69, "lower_mark_eV": -7.8, "upper_mark_eV": -1.6}}, "states_at_the_fermi_level_per_eV_per_atom": 0.45, "mean_states_per_eV_per_atom_in_ranges_from_the_fermi_level": {"−1.5 to 0 eV": 1.49, "−0.3 to 0 eV": 0.51, "0 to 0.3 eV": 0.52, "0 to 1.5 eV": 0.36}, "shares_at_the_fermi_level_percent": {"Ni 3d": 53, "Pt 5d": 23, "Ga 4s": 8, "Ga 4p": 7, "the rest": 9}, "states_at_the_fermi_level_per_eV_per_atom_of_its_element": {"Ni 3d": 0.63, "Pt 5d": 0.28, "Ga 4s": 0.14, "Ga 4p": 0.13}}, "ground_state": {"method": "r²SCAN", "program": "our DFT code", "energy_above_hull_meV_per_atom": 14, "magnetic_order": "ferromagnetic", "kind_of_order_is_decided_in_this_method": false}, "notes_on_the_results": {"notes": ["Within 1.5 eV of the Fermi level the density of states, per eV and atom and averaged over about 0.1 eV, is highest (2.23) at −1.35 eV. It stays above half of that from −2.08 to −0.48 eV, which reaches beyond those 1.5 eV. Within 1.5 eV of the Fermi level it is lowest (0.22) at +0.85 eV.", "The remaining notes are on the crystal's structure and ground state.", "The magnetic order is undecided, since the lowest states are too close to rank with confidence."]}, "run_times": {"this_property": ["Our DFT code, r²SCAN single point with density of states (8 atoms, 405 k-points, 2,601-point k-mesh for the density of states, spin-polarised): 50 s on 16 vCPUs (AMD EPYC)."]}}